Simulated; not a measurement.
{"formula": "Na3AlH6", "space_group": "Fm-3m", "property": "band gap under pressure", "method": {"name": "r²SCAN, from cells of slightly less and more volume with the shape and atoms relaxed, at 0 K", "program": "dft", "known_error": "In our tests of r²SCAN on nine mostly stiff crystals without moments, the gap's dE/d ln V was on average 1.0 eV from the measured one and its dE/dP 7 meV per GPa, though a soft crystal's error per GPa can be many times that."}, "notes": ["The remaining notes are on the crystal's structure and ground state.", "The gap in r²SCAN is typically 20 to 30% too narrow, by our tests."], "caution": "Some of these results are doubtful; see the notes after them.", "values": {"gap_slope_with_pressure_meV_per_GPa": 122, "gap_slope_with_log_volume_eV": -3.98, "least_direct_gap_slope_with_log_volume_eV": null, "hydrostatic_bulk_modulus_GPa": 32.6}, "structure": {"cell": {"a": 7.686}, "sites": [["Na", "4a", 0, 0, 0], ["Na", "8c", 0.25, 0.25, 0.25], ["Al", "4b", 0.5, 0.5, 0.5], ["H", "24e", 0.2742, 0, 0]], "relaxed_in": "r²SCAN", "starting_structure": "a calculated one from the Materials Cloud three-dimensional crystals database, as copied in the data set Massive Atomic Diversity"}, "ground_state": {"method": "r²SCAN", "program": "dft", "energy_above_hull_meV_per_atom": 34, "band_gap_eV": 3.13, "magnetic_order": "none"}, "notes_on_the_results": {"notes": ["With 2% less and more volume (steps of 0.02 in ln V), and the shape and atoms relaxed, the pressure changes by +0.68 and −0.63 GPa, which is a bulk modulus of 32.6 GPa.", "The r²SCAN gap changes by +81 meV when squeezed and by −79 meV when stretched, so dE/d ln V is −3.98 eV and dE/dP is 122.2 meV per GPa.", "The least direct gap changes by +9 meV when squeezed and by −18 meV when stretched. Those make no single slope. The squeezed side alone gives a dE/d ln V of −0.45 eV and the stretched side −0.89, and neither counts as a result.", "The remaining notes are on the crystal's structure and ground state.", "The crystal lies 34 meV per atom above another structure of this formula, a measured one (COD 1521855) in space group P2_1/c."]}, "run_times": {"this_property": ["r²SCAN relaxation in a fixed cell, 3 runs (10 atoms, 7×7×7 k-mesh): from 7 s (1 step) to 8 s (3 steps) on 4 vCPUs (AMD EPYC), summing to 22 s.", "r²SCAN single point with band energies, 3 runs (10 atoms, 5×5×5 k-mesh, bands at 21 k-points): 3 to 4 s each on 4 vCPUs (AMD EPYC), summing to 11 s.", "Together these used 2.2 vCPU-minutes."]}}